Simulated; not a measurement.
{"formula": "MoTe2", "space_group": "P-6m2", "property": "point defect", "of": {"defect": "Mo vacancy", "site": ["Mo", "2h", "1/3", "2/3", 0.3222]}, "method": {"name": "HSE06 supercell at one k-point, with the atoms held where r²SCAN+rVV10 left them after a search in PBEsol, and corrected for its size", "program": "VASP 6.6.1, with our DFT code for the band gap and the permittivities, and pydefect 0.10.1 for the correction", "known_error": "This sort of defect wasn't checked systematically, but donors' levels deeper than 0.1 eV were 0.3 eV from measured ones on average, and anion vacancies' 0.5 eV."}, "notes": ["Charges from +2 to −4 were calculated, in a supercell of 81 atoms whose images lie 10.6 Å apart. There, at one mean-value k-point, away from Γ, VASP relaxed 47 defect structures with PBEsol, and then, with r²SCAN+rVV10, the best at each charge that the defect held. A relaxation stops, often at its first step in the second functional, once it is predicted to gain under 4 meV more in the first or 8 meV in the second, and that gain is counted. One that runs out of steps may have up to 50 meV left. The size correction (after Kumagai and Oba) uses a static permittivity of 7.2 to 19.6 by axis. Of two sites it is on the one that is lowest at a charge of −4, by 0.11 eV in PBEsol. Its other charges were started only there, and on another site its levels may differ.", "The remaining notes are on the crystal's structure and ground state.", "Without spin–orbit coupling, a narrow gap in r²SCAN+rVV10 of a compound of Sb, Te, Hg or Tl can be too wide as well as too narrow."], "caution": "Some of these results are doubtful; see the notes after them.", "values": {"stable_charges": null, "transition_levels": null}, "structure": {"cell": {"a": 3.54, "c": 22.015}, "sites": [["Mo", "1a", 0, 0, 0], ["Mo", "2h", "1/3", "2/3", 0.3222], ["Te", "2g", 0, 0, 0.2406], ["Te", "2g", 0, 0, 0.4037], ["Te", "2h", "1/3", "2/3", 0.0815]], "relaxed_in": "r²SCAN+rVV10", "starting_structure": "a calculated one from the Alexandria database"}, "ground_state": {"method": "r²SCAN+rVV10", "program": "our DFT code", "energy_above_hull_meV_per_atom": 11, "magnetic_order": "none"}, "notes_on_the_results": {"notes": ["VASP then ran HSE06 on five of the defect's structures and on the perfect cell, with the atoms held. Those are the states that were stable in r²SCAN or might become so, and the hybrid hasn't tested any other charge. The valence-band top is the perfect cell's highest level, moved by r²SCAN's step from its k-point to the true top, and the gap of 1.3 eV is HSE06's by our DFT code. These values leave out spin–orbit coupling, which narrows the ground state's gap by 0.02 eV.", "Its levels in HSE06 aren't settled, since not every run finished soundly.", "Counting from the valence-band top, the study from r²SCAN+rVV10's energies, in the same gap, has (+2/0) at 0.41 eV; (0/−1) at 0.74 eV; (−1/−2) at 0.97 eV.", "These further numbers aren't settled. By HSE06's own states, at +1, 0, −1 and −2, (+1/0) lies 0.20 eV above the valence-band top, and (0/−1) lies 0.46 eV below the conduction-band bottom.", "The remaining notes are on the crystal's structure and ground state.", "The crystal lies 11 meV per atom above another structure of this formula, a measured one (COD 9009147) in space group P6_3/mmc."]}, "run_times": {"this_property": ["Our DFT code, r²SCAN single point, 2 runs (9 atoms): 6 s (49 k-points) and 12 s (242 k-points) on 4 vCPUs (AMD EPYC).", "Our DFT code, r²SCAN single point with band energies, 3 runs (9 atoms): from 11 s (128 k-points, bands at 4 k-points) to 22 s (162 k-points, bands at 75 k-points) on 4 vCPUs (AMD EPYC), summing to 47 s.", "Our DFT code, HSE06 single point with band energies (9 atoms, 128 k-points, bands at 3 k-points): 1.9 min on 16 vCPUs (AMD EPYC).", "Our DFT code, HSE06 single point (9 atoms, 128 k-points): 57 s on 16 vCPUs (AMD EPYC).", "Our DFT code, r²SCAN DFPT Γ-point phonons, permittivity and Born charges with their ground state (9 atoms, 162 k-points, further k-points of its own for the field's response): 67 s on 16 vCPUs (AMD EPYC).", "pydefect, finite-size charge corrections, 40 runs: 2 to 6 s each on 4 vCPUs, summing to 1.8 min.", "Its runs, timed or not, include those on the perfect crystal, and the semilocal search for the defect's structures."]}}